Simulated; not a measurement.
{"formula": "MgSnO3", "space_group": "Pnma", "property": "electric field gradients and quadrupole couplings", "method": {"name": "r²SCAN", "program": "dft", "known_error": "In our tests on 74 crystals, 83 quadrupole couplings of various elements lay typically 10% from the measured ones, and within 25% four times in five, though small ones can be far off."}, "notes": ["The gradients are for atoms at rest. Vzz is the tensor's principal value of largest size. A coupling is the size of eQVzz/h, for the isotope's tabulated quadrupole moment Q (Stone, IAEA, INDC(NDS)-0833, 2021). A site's number counts its element's sites in the structure's order.", "Spin–orbit coupling is left out, which can move the gradients at and beside Sn. In our tests it moved some heavy elements' by next to nothing, and Bi's in Bi₂Se₃ by over half.", "The remaining notes are on the crystal's structure and ground state.", "The gap in r²SCAN is typically 20 to 30% too narrow, by our tests."], "values": {"sites": {"Mg": {"Vzz_1e21_V_per_m2": -1.91, "asymmetry": 0.05, "Vzz_axis": "at 43° to its shortest bond (to O)", "isotope": "25Mg", "quadrupole_coupling_size_MHz": 9.2, "highest_NQR_line_MHz": 2.76}, "Sn": {"Vzz_1e21_V_per_m2": 6.75, "asymmetry": 0.23}, "O1": {"Vzz_1e21_V_per_m2": 6.45, "asymmetry": 0.1, "isotope": "17O", "quadrupole_coupling_size_MHz": 3.99, "highest_NQR_line_MHz": 1.2}, "O2": {"Vzz_1e21_V_per_m2": 8.13, "asymmetry": 0.5, "isotope": "17O", "quadrupole_coupling_size_MHz": 5.03, "highest_NQR_line_MHz": 1.44}}}, "structure": {"cell": {"a": 5.398, "b": 7.73, "c": 5.259}, "sites": [["Mg", "4c", 0.0432, 0.25, 0.5001], ["Sn", "4a", 0, 0, 0], ["O", "4c", 0.4159, 0.25, 0.366], ["O", "8d", 0.1773, 0.5711, 0.3282]], "relaxed_in": "r²SCAN", "starting_structure": "a calculated one from the Alexandria database"}, "ground_state": {"method": "r²SCAN", "program": "dft", "energy_above_hull_meV_per_atom": 74, "magnetic_order": "none"}, "notes_on_the_results": {"notes": ["Among the atoms of Mg, Vzz lies along 2 different directions.", "The remaining notes are on the crystal's structure and ground state.", "Another structure of this formula, one from the Materials Project in space group R-3, lies 65 meV per atom below the crystal."]}, "run_times": {"this_property": ["r²SCAN single point with electric field gradients (20 atoms, 200 k-points): 16 s on 4 vCPUs (AMD EPYC)."]}}